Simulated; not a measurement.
{"material": "I4/mmm WSi₂(110) on P6₃/mmc Tl(0001)", "family": "joints between two conductors", "design": {"substrate": "Tl", "film": "WSi2", "fit": 1}, "method": "One abrupt interface between two stoichiometric slabs in vacuum, at 0 K, with the film strained to the substrate. Indices are on the axes of each space group's standard setting. Each crystal was relaxed beforehand in r²SCAN+rVV10 in VASP. The learned potential PET-MAD ranked its faces and endings, and with D3 chose the arrangement, and but for magnetic metals and some other magnets set the film's thinning and inner displacements and each slab's far face, which DFT holds as they are. r²SCAN+rVV10 in our DFT code (PAW, 480 eV, dipole correction) relaxed up to 6 Å on each side of the interface, and the same atoms of each slab alone, for up to three pairs of endings. The values are those of the pair with the highest work of separation less the cost of its two cuts, which is the potential's less what the bare slabs gain in DFT.", "check_against_measurements": {"summary": "The works were compared with published values for 30 pairs. The 6 pairs of solid elements, whose values rest on estimated surface energies, were 0.27 J/m² off (root mean square), but the 24 of a metal on a carbide, nitride or boride, mostly measured as liquid drops and then raised by 28% (the median by which the solid metals' calculated surface energies exceed their liquids' measured surface tensions), were 1.3 J/m² too high on average, and their differences hardly beat predicting none (1.15 against 1.26 J/m²). The work functions of 41 faces, nearly all of elements, were 0.31 eV off, and 0.11 eV too low on average. Works between other compounds, and the distance, are unchecked. About a fifth of the library was added after this comparison: most of its magnets, ordered alloys and semimetals, every crystal of over 24 atoms, and those with Pr, Nd or a noble gas.", "properties": {"work of separation": {"bar": "missed, with an error in a change of 1.18 J/m², against a bar of 0.45 and 1.44 for predicting no change", "least_change_taken_as_resolved": "1.45 J/m²"}, "contact potential": {"bar": "missed, with an error in a change of 0.41 eV, against a bar of 0.30 and 0.82 for predicting no change", "least_change_taken_as_resolved": "0.45 eV"}}}, "warnings": ["Nothing tests how far the two crystals would react in time, or whether this interface could be grown. Other faces, endings or oxygen contents can give very different values."], "substrate": {"formula": "Tl", "space_group": "P6_3/mmc", "lattice_lengths_A": [3.499, 3.499, 5.533], "face": "(0001)", "cells_in_the_ending": 1, "outer_planes_before_relaxing": "Tl, Tl at 2.8 Å", "bare_work_function_eV": 3.67}, "film": {"formula": "WSi2", "space_group": "I4/mmm", "lattice_lengths_A": [3.204, 3.204, 7.795], "face": "(110)", "cells_in_the_ending": 1, "outer_planes_before_relaxing": "WSi₂, WSi₂ at 2.3 Å", "on_the_relaxed_bare_face": "each element's outermost atom lies at a depth of 0.0 Å for Si and 0.2 Å for W", "note": "The lattice lengths are the unstrained crystal's, and the bare levels the strained film's.", "bare_work_function_eV": 4.32}, "fit": "4 cells of WSi₂(110) on 7 of Tl(0001), with [1-1-1] along [5-4-10], in 74.2 Å² and 107 atoms; the film is strained by +2.9% and +2.2% in the plane and −0.6% along its normal", "values": {"work_of_separation_J_per_m2": 1.61, "shortest_distance_across_A": 2.74, "contact_potential_eV": 0.66}, "standard_errors": {}, "definitions": {"work_of_separation_J_per_m2": "The energy to part the interface into two relaxed slabs, with the film still strained.", "shortest_distance_across_A": "The shortest distance between an atom of the substrate and one of the film.", "contact_potential_eV": "The film's work function less the substrate's, on the bare faces that join."}, "search": ["the learned potential PET-MAD, with D3's dispersion, relaxed 32 placings, and has a work of separation of 1.76 J/m² for this one", "Tl ends, before relaxing and in one cell of its face, in Tl, Tl at 2.8 Å", "WSi₂ ends, before relaxing and in one cell of its face, in WSi₂, WSi₂ at 2.3 Å"], "other_endings": [], "bonding": "shortest distance across 2.74 Å (Si–Tl, the film's atom first); contacts within 1.17 times their covalent radii and 0.7 Å of both atoms' shortest: Si–Tl 6.7 per nm² at 2.74–2.96 Å, W–Tl 9.4 per nm² at 2.89–3.55 Å", "structure": {"cell_A": [[-1.749, 9.09, 0.0], [-6.998, -6.06, 0.0], [0.0, 0.0, 38.4]], "symbols": "Tl Tl Tl Tl Tl Tl Tl Tl Tl Tl Tl Tl Tl Tl Tl Tl Tl Tl Tl Tl Tl Tl Tl Tl Tl Tl Tl Tl Tl Tl Tl Tl Tl Tl Tl W Si Si W Si Si W Si Si W Si Si W Si Si W Si Si W Si Si W Si Si W Si Si W Si Si W Si Si W Si Si W Si Si W Si Si W Si Si W Si Si W Si Si W Si Si W Si Si W Si Si W Si Si W Si Si W Si Si W Si Si", "substrate_atoms": 35, "positions_from_the_learned_potential_A": [[-3.5, -2.02, 6.66], [-5.25, -1.01, 9.47], [-3.5, -2.02, 12.23], [-5.28, -0.94, 15.18], [-3.56, -2.0, 17.85], [-5.25, 1.01, 6.66], [-7.0, 2.02, 9.47], [-5.25, 1.01, 12.23], [-7.02, 2.05, 15.08], [-5.37, 1.23, 17.83], [-1.75, 1.01, 6.66], [-3.5, 2.02, 9.47], [-1.75, 1.01, 12.23], [-3.45, 2.01, 15.11], [-1.83, 0.98, 17.86], [-3.5, 4.04, 6.66], [-5.25, 5.05, 9.47], [-3.5, 4.04, 12.23], [-5.23, 5.03, 15.08], [-3.42, 4.0, 17.9], [-7.0, 4.04, 6.66], [-7.0, -4.04, 9.47], [-7.0, 4.04, 12.23], [-7.02, -3.98, 15.05], [-7.18, 4.28, 17.89], [-7.0, -2.02, 6.66], [-1.75, 5.05, 9.47], [-7.0, -2.02, 12.23], [-1.75, 5.08, 14.94], [-7.05, -1.8, 17.89], [-1.75, 7.07, 6.66], [-1.75, -1.01, 9.47], [-1.75, 7.07, 12.23], [-1.81, -1.04, 15.1], [-1.87, 7.14, 17.93], [-5.94, -4.22, 31.6], [-7.72, -2.17, 31.74], [-5.92, 2.83, 31.74], [-5.07, 1.84, 29.43], [-6.83, 3.87, 29.49], [-6.81, -3.22, 29.5], [-5.95, -4.22, 27.24], [-7.71, -2.19, 27.24], [-5.94, 2.84, 27.24], [-5.07, 1.84, 25.01], [-6.84, 3.87, 25.01], [-6.81, -3.22, 25.01], [-5.95, -4.22, 22.8], [-7.71, -2.18, 22.74], [-5.93, 2.83, 22.78], [-0.69, 0.32, 20.59], [-6.81, 3.85, 20.59], [-6.82, -3.25, 20.54], [-6.82, 0.32, 31.6], [-8.59, 2.37, 31.74], [-5.05, -1.72, 31.74], [-4.2, -2.7, 29.43], [-5.95, -0.68, 29.49], [-7.69, 1.33, 29.5], [-6.82, 0.32, 27.24], [-8.58, 2.36, 27.24], [-5.06, -1.71, 27.24], [-4.2, -2.7, 25.0], [-5.96, -0.67, 25.01], [-7.69, 1.32, 25.01], [-6.82, 0.32, 22.8], [-8.59, 2.36, 22.76], [-5.06, -1.71, 22.76], [-1.57, 4.88, 20.58], [-5.94, -0.65, 20.54], [-7.64, 1.34, 20.55], [-2.44, -1.19, 31.6], [-4.22, 0.86, 31.74], [-2.43, 5.86, 31.74], [-1.57, 4.87, 29.43], [-3.33, 6.9, 29.49], [-3.32, -0.19, 29.5], [-2.45, -1.19, 27.24], [-4.21, 0.84, 27.24], [-2.44, 5.87, 27.24], [-1.57, 4.87, 25.0], [-3.33, 6.9, 25.01], [-3.31, -0.19, 25.01], [-2.44, -1.18, 22.8], [-4.2, 0.85, 22.76], [-2.43, 5.87, 22.75], [-4.2, -2.7, 20.61], [-3.36, 6.9, 20.55], [-3.31, -0.19, 20.54], [-3.32, 3.35, 31.6], [-5.09, 5.4, 31.74], [-1.55, 1.31, 31.74], [-0.7, 0.33, 29.43], [-2.46, 2.35, 29.49], [-4.19, 4.36, 29.5], [-3.32, 3.35, 27.24], [-5.09, 5.39, 27.24], [-1.56, 1.32, 27.24], [-0.7, 0.33, 25.0], [-2.46, 2.36, 25.01], [-4.19, 4.35, 25.01], [-3.32, 3.37, 22.8], [-5.09, 5.4, 22.77], [-1.56, 1.32, 22.74], [-5.05, 1.85, 20.62], [-2.45, 2.38, 20.54], [-4.21, 4.37, 20.58]], "relaxed_positions_A": [[-3.5, -2.02, 6.66], [-5.25, -1.01, 9.47], [-3.5, -2.02, 12.23], [-5.15, -0.82, 15.13], [-3.65, -2.02, 17.87], [-5.25, 1.01, 6.66], [-7.0, 2.02, 9.47], [-5.25, 1.01, 12.23], [-6.96, 2.19, 15.14], [-5.52, 1.04, 17.89], [-1.75, 1.01, 6.66], [-3.5, 2.02, 9.47], [-1.75, 1.01, 12.23], [-3.38, 2.13, 15.06], [-1.86, 0.91, 17.86], [-3.5, 4.04, 6.66], [-5.25, 5.05, 9.47], [-3.5, 4.04, 12.23], [-5.12, 5.14, 15.17], [-3.52, 3.82, 17.92], [-7.0, 4.04, 6.66], [-7.0, -4.04, 9.47], [-7.0, 4.04, 12.23], [-6.92, -3.82, 15.02], [-7.32, 4.26, 17.89], [-7.0, -2.02, 6.66], [-1.75, 5.05, 9.47], [-7.0, -2.02, 12.23], [-1.7, 5.21, 14.99], [-7.16, -1.92, 17.87], [-1.75, 7.07, 6.66], [-1.75, -1.01, 9.47], [-1.75, 7.07, 12.23], [-1.7, -0.9, 15.06], [-1.95, 7.06, 17.93], [-5.93, -4.23, 31.61], [-7.71, -2.18, 31.75], [-5.92, 2.82, 31.75], [-5.06, 1.84, 29.45], [-6.82, 3.86, 29.51], [-6.81, -3.22, 29.51], [-5.94, -4.23, 27.25], [-7.7, -2.19, 27.25], [-5.93, 2.83, 27.25], [-5.06, 1.83, 25.02], [-6.82, 3.86, 25.0], [-6.81, -3.22, 25.0], [-5.95, -4.24, 22.78], [-7.7, -2.2, 22.7], [-5.93, 2.83, 22.76], [-0.7, 0.3, 20.56], [-6.79, 3.85, 20.54], [-6.79, -3.28, 20.47], [-6.81, 0.32, 31.61], [-8.58, 2.36, 31.75], [-5.04, -1.72, 31.75], [-4.19, -2.71, 29.45], [-5.95, -0.68, 29.51], [-7.68, 1.32, 29.51], [-6.81, 0.32, 27.25], [-8.58, 2.35, 27.25], [-5.05, -1.72, 27.25], [-4.19, -2.71, 25.02], [-5.95, -0.68, 25.0], [-7.69, 1.32, 25.0], [-6.82, 0.32, 22.78], [-8.58, 2.34, 22.72], [-5.07, -1.71, 22.74], [-1.57, 4.87, 20.53], [-5.94, -0.68, 20.5], [-7.62, 1.34, 20.48], [-2.43, -1.2, 31.61], [-4.21, 0.85, 31.75], [-2.42, 5.85, 31.75], [-1.56, 4.87, 29.45], [-3.32, 6.89, 29.51], [-3.31, -0.19, 29.51], [-2.44, -1.2, 27.25], [-4.2, 0.84, 27.25], [-2.43, 5.86, 27.25], [-1.56, 4.86, 25.01], [-3.32, 6.89, 25.0], [-3.31, -0.2, 25.01], [-2.44, -1.2, 22.78], [-4.18, 0.83, 22.75], [-2.43, 5.87, 22.71], [-4.21, -2.71, 20.62], [-3.38, 6.88, 20.49], [-3.31, -0.2, 20.51], [-3.31, 3.35, 31.61], [-5.08, 5.39, 31.75], [-1.54, 1.31, 31.75], [-0.69, 0.32, 29.45], [-2.45, 2.35, 29.51], [-4.18, 4.35, 29.51], [-3.31, 3.35, 27.25], [-5.08, 5.38, 27.25], [-1.56, 1.31, 27.25], [-0.69, 0.32, 25.01], [-2.44, 2.35, 25.0], [-4.18, 4.35, 25.0], [-3.31, 3.36, 22.79], [-5.07, 5.38, 22.76], [-1.56, 1.32, 22.71], [-5.04, 1.84, 20.63], [-2.46, 2.38, 20.48], [-4.23, 4.36, 20.55]], "largest_force_eV_per_A": 0.031}, "run_times": ["structure search with the learned potential PET-MAD and D3 (107 atoms): 102 s on 16 vCPUs (AMD EPYC).", "r²SCAN+rVV10 relaxation of a slab in our DFT code, 3 runs (35 to 107 atoms): 36 to 122 s each on 16 vCPUs (AMD EPYC, Intel Xeon).", "r²SCAN+rVV10 single point of a slab in our DFT code, 3 runs (35 to 107 atoms): 40 to 106 s each on 16 vCPUs (AMD EPYC, Intel Xeon)."]}